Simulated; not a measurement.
{"formula": "Zn2SnO4", "space_group": "Imma", "property": "point defect", "of": {"defect": "O vacancy", "site": ["O", "8h", 0, 0.0168, 0.2348]}, "method": {"name": "DD-RSH-CAM supercell at one k-point, with the atoms held where r²SCAN left them after a search in PBEsol, and corrected for its size", "program": "VASP 6.6.1, with our DFT code for the band gap and the permittivities, and pydefect 0.10.1 for the correction", "known_error": "Seven anion vacancies' levels were 0.2 eV from measured ones on average."}, "notes": ["VASP then ran DD-RSH-CAM on three of the defect's structures and on the perfect cell, with the atoms held. Those are the states that were stable in r²SCAN or might become so, and the hybrid hasn't tested any other charge. The valence-band top is the perfect cell's highest level, moved by r²SCAN's step from its k-point to the true top, and the gap of 4.3 eV is DD-RSH-CAM's by our DFT code. These values leave out spin–orbit coupling, which hardly changes the ground state's gap. DD-RSH-CAM's share of exact exchange falls from 100% at short range to 24% at long range, which is the inverse of the crystal's electronic permittivity, and is half way between at 0.3 Å.", "The remaining notes are on the crystal's structure and ground state.", "The gap of an oxide of Zn, Cd, In or tetravalent Sn in r²SCAN is often half the real one."], "caution": "Some of these results are doubtful; see the notes after them.", "values": {"host_band_gap_eV": 4.31, "stable_charges": [2, 1, 0], "further_charges_may_be_stable": true, "transition_levels": [{"charges": "+2/+1", "above_valence_band_eV": 3.1, "below_conduction_band_eV": 1.21}, {"charges": "+1/0", "above_valence_band_eV": 3.24, "below_conduction_band_eV": 1.07}]}, "structure": {"cell": {"a": 5.996, "b": 6.236, "c": 8.672}, "sites": [["Zn", "4c", 0.25, 0.25, 0.25], ["Zn", "4e", 0, 0.25, 0.641], ["Sn", "4a", 0, 0, 0], ["O", "8h", 0, 0.0168, 0.2348], ["O", "8i", 0.2332, 0.25, 0.0008]], "relaxed_in": "r²SCAN", "starting_structure": "a calculated one from the Materials Project"}, "ground_state": {"method": "r²SCAN", "program": "our DFT code", "energy_above_hull_meV_per_atom": 19, "magnetic_order": "none"}, "notes_on_the_results": {"notes": ["Charges from +2 to 0 were calculated, in a supercell of 84 atoms whose images lie 10.5 Å apart. There, at one mean-value k-point, away from Γ, VASP relaxed eight defect structures with PBEsol, and then, with r²SCAN, the best at each charge that the defect held. A relaxation stops, often at its first step in the second functional, once it is predicted to gain under 4 meV more in the first or 8 meV in the second, and that gain is counted. One that runs out of steps may have up to 50 meV left. The size correction (after Kumagai and Oba) uses a static permittivity of 10.7 to 11.2 by axis. Of two sites it is on the one that is lowest at a charge of +2, by 0.81 eV in PBEsol. Its other charges were started only there, and on another site its levels may differ.", "As the Fermi level rises through the gap, the defect's charge goes from +2 to +1, then 0. (+2/+1) lies 3.10 eV above the valence-band top and 1.21 eV below the conduction-band bottom. (+1/0) lies 3.24 eV above the valence-band top and 1.07 eV below the conduction-band bottom. No negative state was found to be stable in the gap.", "Counting from the valence-band top, the study from r²SCAN's energies, in HSE06's gap of 2.8 eV, has (+2/+1) at 1.94 eV; (+1/0) at 2.05 eV. That puts (+2/+1) 0.88 eV and (+1/0) 0.76 eV below HSE06's conduction-band bottom.", "At a charge of +2, its 3 nearest Zn (at first 1.98 to 2.09 Å away) move by 0.2 to 0.6 Å outwards, and its nearest Sn (at first 2.04 Å away) moves about 0.25 Å outwards. At a charge of +1, with one unpaired electron and 32% of the atoms' spin on one Sn, its 3 nearest Zn (at first 1.98 to 2.09 Å away) move by 0.1 to 0.5 Å outwards, and its nearest Sn (at first 2.04 Å away) moves about 0.05 Å inwards. At a charge of 0, its 3 nearest Zn (at first 1.98 to 2.09 Å away) move about 0.1 Å outwards, and its nearest Sn (at first 2.04 Å away) moves about 0.3 Å inwards.", "No run was made at a negative charge, since the search stops where PBEsol shows no level of the defect's own for more electrons, so such a state isn't ruled out.", "The charge +1 is stable by only 0.07 eV, which is within this method's error, so it may not be stable at all. In our tests on nine oxides of Zn, Cd or main-group metals, DD-RSH-CAM's gap was always wider than the measured one, by 0.7 eV on average. So this gap may be too wide, and levels may lie nearer one edge or both than is given.", "The remaining notes are on the crystal's structure and ground state.", "Learned potentials relaxed some other structures of this formula and put them higher, and DFT didn't calculate them, so one may still be lower."]}, "run_times": {"this_property": ["Our DFT code, r²SCAN DFPT permittivity and Born charges with their ground state (14 atoms, 5×5×5 k-mesh, further k-points of its own for the field's response): 3.1 min on 4 vCPUs (Intel Xeon 6975P-C).", "Our DFT code, RPA@r²SCAN dielectric matrix at one q-point with its ground state (14 atoms, 4 k-points, 676 empty bands, 150 eV screening cutoff): 7 s on 16 vCPUs (AMD EPYC).", "Our DFT code, DD-RSH-CAM single point (14 atoms, 4×4×4 k-mesh): 23 s on 16 vCPUs (AMD EPYC).", "Our DFT code, r²SCAN single point (14 atoms, 4×4×4 k-mesh): 7 s on 4 vCPUs (AMD EPYC).", "Our DFT code, HSE06 single point (14 atoms, 4×4×4 k-mesh): 36 s on 16 vCPUs (AMD EPYC).", "Our DFT code, r²SCAN single point with band energies (14 atoms, 5×5×5 k-mesh, bands at 4 k-points): 9 s on 4 vCPUs (AMD EPYC).", "Our DFT code, r²SCAN DFPT Γ-point phonons, permittivity and Born charges with their ground state (14 atoms, 5×5×5 k-mesh, further k-points of its own for the field's response): 59 s on 16 vCPUs (AMD EPYC).", "pydefect, finite-size charge corrections, 9 runs: 2 to 3 s each on 4 vCPUs, summing to 23 s.", "Its runs, timed or not, include those on the perfect crystal, and the semilocal search for the defect's structures."]}}